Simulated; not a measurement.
{"formula": "SrAu10Bi", "space_group": "Pmmm", "property": "orbital make-up of the electronic states", "method": {"name": "r²SCAN, with Löwdin's projections of the states", "program": "our DFT code", "known_error": "In our tests on 61 crystals, our DFT code and VASP agreed within 0.05 eV on a centre and 1 point on a share nine times in ten, but another choice of orbitals often changes a share by 10 to 60% of itself, and typically moves a centre by 0.1 eV, or by 0.3 for an early metal's d and 0.7 for a metal's p."}, "notes": ["Our DFT code projects the states on free atoms' orbitals, made orthogonal by Löwdin's method, and our own script averages over energy, so counts and shares are approximate.", "A shell's centre is the mean energy of the middle 80% of its filled states, over all its element's atoms, and its marks are the means around their 10% and 90% points. Its count includes its share of the bonds, so a formally empty shell has one too.", "Energies are from the Fermi level, and states are counted down to −12 eV, or −17 for Bi 6s and Bi 6p. A shell may have gaps between its marks, so its centre is a mean and needn't be a level. Weight in a distant band can pull a mark far out, and the centre too.", "Densities of states are of both spins, and are converged to about 5%, except beside narrow peaks and in dips. Those at the Fermi level are averaged over about 0.1 eV, so beside a steep edge they take in its tail.", "The rest of the states lies in shells that aren't named, such as most elements' outer s, or in no orbital, as between the atoms. Most metals' empty p shells aren't projected on, so their neighbours' counts and shares take in part of that weight.", "The empty d shell of Sr is projected on for the shares, and not for the counts.", "The d shell of Sr is wide enough to take in part of the neighbours' states, so its weight at the Fermi level can be too high.", "These states are calculated without spin–orbit coupling, which would split Au 5d and Bi 6p."], "values": {"filled_shells": {"Au 5d": {"electrons_per_atom": 9.8, "centre_eV": -4.32, "lower_mark_eV": -6.2, "upper_mark_eV": -2.5}, "Bi 6s": {"electrons_per_atom": 2.0, "centre_eV": -10.94, "lower_mark_eV": -11.5, "upper_mark_eV": -5.6}, "Bi 6p": {"electrons_per_atom": 3.3, "centre_eV": -2.55, "lower_mark_eV": -6.2, "upper_mark_eV": -0.2}}, "states_at_the_fermi_level_per_eV_per_atom": 0.32, "mean_states_per_eV_per_atom_in_ranges_from_the_fermi_level": {"−1.5 to 0 eV": 0.34, "−0.3 to 0 eV": 0.36, "0 to 0.3 eV": 0.31, "0 to 1.5 eV": 0.31}, "shares_at_the_fermi_level_percent": {"Bi 6p": 32, "Au 5d": 21, "Sr 4d": 7, "the rest": 39}, "states_at_the_fermi_level_per_eV_per_atom_of_its_element": {"Sr 4d": 0.28, "Au 5d": 0.081, "Bi 6s": 0.009, "Bi 6p": 1.25}}, "structure": {"cell": {"a": 4.593, "b": 5.645, "c": 9.743}, "sites": [["Sr", "1a", 0, 0, 0], ["Au", "1d", 0.5, 0, 0.5], ["Au", "1f", 0.5, 0.5, 0], ["Au", "2q", 0, 0, 0.3388], ["Au", "2r", 0, 0.5, 0.1746], ["Au", "4v", 0.5, 0.2467, 0.2464], ["Bi", "1g", 0, 0.5, 0.5]], "relaxed_in": "r²SCAN", "starting_structure": "a calculated one from the Alexandria database"}, "ground_state": {"method": "r²SCAN", "program": "our DFT code", "energy_above_hull_meV_per_atom": 30, "magnetic_order": "none"}, "notes_on_the_results": {"notes": ["Within 1.5 eV of the Fermi level the density of states, per eV and atom and averaged over about 0.1 eV, is highest (0.45) at −0.60 eV. Within 1.5 eV of the Fermi level it is lowest (0.24) at the lower end of that range.", "The remaining notes are on the crystal's structure and ground state.", "Spin–orbit coupling takes the ground state's density of states at the Fermi level from 0.32 to 0.42 per eV per atom."]}, "run_times": {"this_property": ["Our DFT code, r²SCAN single point with density of states, 2 runs (12 atoms, 224 k-points, 1,176-point k-mesh for the density of states): 44 to 57 s each on 16 vCPUs.", "Of these, the runs added for the analysis of the shells (methods run: r²SCAN) used 15 vCPU-minutes.", "Of these, the runs added for the analysis of the Fermi level (methods run: r²SCAN) used 12 vCPU-minutes.", "A calculation may also rest on runs that weren't added for it."]}}